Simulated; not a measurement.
{"case": "Ga in place of Si at the interface of NiSi₂(110) on Si(110)", "method": "The results below are calculated by density functional theory, and not measured. Each follows the name of its functional. The learned potential PET-MAD relaxed 231 starting structures. From its lowest and displacements of the best, r²SCAN in our DFT code (PAW, 500 eV, Gaussian smearing of 0.1 eV) relaxed 16 to 0.02 eV/Å on a shifted 3×3 k-mesh, and gave the listed sites' values on 6×5. The slab has a dipole correction. Its two ends are held, at the distance that PET-MAD's relaxation or else the clean cell gave, unless r²SCAN's stress across it was over 0.3 GPa and so reset that. HSE06, also in our DFT code, ran on the whole cell at r²SCAN's structures. Its value is its difference from r²SCAN on 4×3, added to r²SCAN's. Taking that on 3×3 instead moves the energies and shifts that are given by up to 0.02 eV. For 2 of HSE06's sites our DFT code warned that a state with a gap or unpaired electrons might lie lower, which wasn't pursued. Band edges are the bulk crystal's in the same functional, placed in the cell by the potential at its atoms. For the lower density, only each region's lowest site, and any undistorted rival of a distorted one, were relaxed again by r²SCAN in a wider cell, with spin where they had it and values on 3×3. The meshes leave a change of under about 0.03 eV between the densities unresolved. A site has spin only where a moment is given. Nothing has spin–orbit coupling.", "check_against_measurements": "This method failed its check against measurements: r²SCAN missed 14 segregation and partition energies at silicides and germanides by 0.46 eV (root mean square), against 0.28 eV for guessing zero, though nearly all of those rest on one study each and about half weren't at equilibrium. Its shifts at the lowest site missed 22 measured changes in the effective barrier, mostly at unknown densities of dopant, by 0.26 eV, against 0.29 eV for guessing no change, and had the right sign for only 11 of the 15 that were 0.1 eV or more. No measurement tested the segregation energy from the semiconductor's interior, which site is lowest, the barriers themselves, or any value in HSE06 or at the lower density.", "numerical_checks": "In 24 cases at contacts, r²SCAN single points in VASP came within 0.08 eV of our DFT code's for one segregation energy each and any shift, and a finer k-mesh moved those by up to 0.04 eV. A longer search found no lower site for that energy but for a form of Se in Si that only a dense sheet can take. A slab thinner by a fifth moved four dopants' energies at one contact by up to 0.07 eV from the semiconductor's interior and 0.13 eV from the metal's.", "limits": "This is one ordered interface at 0 K, with one dopant atom in each cell. It has no steps, dislocations, vacancies, clusters or second phases, which can dominate a real sample, and nothing tests whether so much of the dopant would dissolve.", "interface": "Calculated figures here are r²SCAN's, unless another method is named. NiSi₂ (fluorite type, space group Fm-3m, with a = 5.39 Å before straining) is laid with its (110) face on Si(110), and its [0 0 1] direction along the semiconductor's [0 0 1]. The semiconductor has r²SCAN's own lattice, and the contact is strained to fit it, by +1.1% both along that direction and across it. That leaves it under a mean tension of 2.0 GPa, which a relaxed film lacks. That stress lowers a dopant's energy inside the contact by about 0.06 eV for each 5 Å³ that it adds, and does the opposite for one that shrinks the crystal. The Si ends in a plane of 6 Si. The next plane has 6 Si and 3 Ni, and the one over it 6 Si and 3 Ni. The bonds from the semiconductor to the contact, up to 1.2 times the sum of the covalent radii, are 6 Si–Si of 2.37 to 2.61 Å and 3 Si–Ni of 2.37 Å. The slab has 29 Å of the semiconductor under 15 Å of the contact. The contact's far face is held on the strained crystal's sites, and is bare. Hydrogen closes every bond of the semiconductor's far face. The learned potential PET-MAD searched over where each crystal ends and how the two lie, with single atoms of Ni and Si added or removed, and r²SCAN relaxed 10 of its lowest structures. The lowest of those was taken. Short anneals with that potential then found no lower arrangement of the same atoms. The search may have missed a lower structure, and kept only abrupt ones, so any mixing or further reaction of the two crystals is left out. The structure wasn't compared with a measured one.", "definitions": "The segregation energy is that of the cell with Ga on the lowest site found at the interface, less that with it on the lowest found in one side's interior, both in place of Si. It is negative where the dopant prefers the interface, which reaches from about 5.1 Å under the boundary to 3.8 Å over it. The boundary is the height at which Si, below, meets NiSi₂. The energies in sites count from that lowest site at the interface. Every cell is neutral and has one dopant, so in an interior too the dopants form a sheet. Its carriers can pass to the other side, 1 to 2 nm away, so that reference isn't a bulk crystal's at a set Fermi level. The shift is the doped cell's barrier for electrons less the clean cell's, from the electrostatic potential at the deep atoms of each side, so that it includes any band bending in the first 1 to 2 nm. The barrier for holes changes by as much the other way. A barrier lies between the Fermi level and a band edge of bulk Si, and is negative where the Fermi level is in that band. Ga was also tried in place of Ni or as an interstitial, with DFT only where the potential put that near the lowest. Sites that replace different atoms are compared at the chemical potentials that the crystals Si and NiSi₂ set.", "warnings": ["Some of these results are doubtful; see the notes after them."], "dopant_density_in_1e14_per_cm2": 1.59, "segregation_energy_eV": {"from the interior of Si": {"r2SCAN": -0.99, "HSE06": -1.31}, "from the interior of NiSi₂": {"r2SCAN": 0.08, "HSE06": 0.08}}, "electron_barrier_shift_eV": {"r2SCAN": 0.01, "HSE06": -0.01}, "lowest_site_at_the_interface": {"relaxed_in": "r2SCAN", "place": "the first atomic layer of NiSi₂", "sort": "in place of Si", "height_over_the_boundary_A": 1.0, "neighbours": "3 Ni at 2.35 to 2.38 Å and 2 Si at 2.61 to 2.62 Å", "replaces_atom": 93}, "partition_energy_eV": {"inside NiSi₂ less inside Si": {"r2SCAN": -1.06, "HSE06": -1.38}}, "barriers_eV": {"r2SCAN": {"clean": {"for electrons": 0.33, "for holes": 0.45}, "doped": {"for electrons": 0.34, "for holes": 0.44}}, "HSE06": {"clean": {"for electrons": 0.46, "for holes": 0.69}, "doped": {"for electrons": 0.45, "for holes": 0.7}}}, "at_a_lower_density_in_r2SCAN": {"dopant_density_in_1e14_per_cm2": 0.8, "segregation_energy_eV": {"from the interior of Si": -0.99, "from the interior of NiSi₂": 0.05}, "electron_barrier_shift_eV": 0.01, "neighbours_at_the_interface": "3 Ni at 2.35 to 2.38 Å and 4 Si at 2.61 to 2.67 Å"}, "sites": [{"relaxed_in": "r2SCAN", "place": "the interior of Si", "sort": "in place of Si", "height_over_the_boundary_A": -16.4, "neighbours": "4 Si at 2.38 to 2.41 Å", "replaces_atom": 45, "counts_as_the_interface": false, "energy_eV": {"r2SCAN": 0.99, "HSE06": 1.31}, "raises_the_upper_ends_levels_against_the_lowers_by_eV": {"r2SCAN": -0.54}}, {"relaxed_in": "r2SCAN", "place": "the fifth atomic layer of Si", "sort": "in place of Si", "height_over_the_boundary_A": -8.7, "neighbours": "4 Si at 2.38 to 2.40 Å", "replaces_atom": 54, "counts_as_the_interface": false, "energy_eV": {"r2SCAN": 0.87}, "raises_the_upper_ends_levels_against_the_lowers_by_eV": {"r2SCAN": -0.48}}, {"relaxed_in": "r2SCAN", "place": "the third atomic layer of Si", "sort": "in place of Si", "height_over_the_boundary_A": -4.9, "neighbours": "4 Si at 2.37 to 2.40 Å", "replaces_atom": 86, "counts_as_the_interface": true, "energy_eV": {"r2SCAN": 0.69, "HSE06": 0.88}, "electron_barrier_shift_eV": {"r2SCAN": 0.45, "HSE06": 0.62}}, {"relaxed_in": "r2SCAN", "place": "the first atomic layer of Si", "sort": "in place of Si", "height_over_the_boundary_A": -0.9, "neighbours": "5 Si at 2.39 to 2.73 Å and 1 Ni at 2.49 Å", "replaces_atom": 90, "counts_as_the_interface": true, "energy_eV": {"r2SCAN": 0.14}, "electron_barrier_shift_eV": {"r2SCAN": 0.07}}, {"relaxed_in": "r2SCAN", "place": "the first atomic layer of NiSi₂", "sort": "in place of Si", "height_over_the_boundary_A": 0.8, "neighbours": "5 Si at 2.41 to 2.78 Å and 3 Ni at 2.47 to 2.51 Å", "replaces_atom": 91, "counts_as_the_interface": true, "energy_eV": {"r2SCAN": 0.12}, "electron_barrier_shift_eV": {"r2SCAN": 0.04}}, {"relaxed_in": "r2SCAN", "place": "the first atomic layer of NiSi₂", "sort": "in place of Si", "height_over_the_boundary_A": 1.0, "neighbours": "3 Ni at 2.35 to 2.38 Å and 2 Si at 2.61 to 2.62 Å", "replaces_atom": 93, "counts_as_the_interface": true, "energy_eV": {"r2SCAN": 0.0, "HSE06": 0.0}, "electron_barrier_shift_eV": {"r2SCAN": 0.01, "HSE06": -0.01}}, {"relaxed_in": "r2SCAN", "place": "the second atomic layer of NiSi₂", "sort": "in place of Si", "height_over_the_boundary_A": 2.8, "neighbours": "4 Ni at 2.36 to 2.46 Å", "replaces_atom": 95, "counts_as_the_interface": true, "energy_eV": {"r2SCAN": 0.04, "HSE06": 0.04}, "electron_barrier_shift_eV": {"r2SCAN": 0.02, "HSE06": 0.0}}, {"relaxed_in": "r2SCAN", "place": "the second atomic layer of NiSi₂", "sort": "in place of Si", "height_over_the_boundary_A": 2.9, "neighbours": "4 Ni at 2.37 to 2.42 Å and 5 Si at 2.65 to 2.69 Å", "replaces_atom": 96, "counts_as_the_interface": true, "energy_eV": {"r2SCAN": 0.14}, "electron_barrier_shift_eV": {"r2SCAN": 0.01}}, {"relaxed_in": "r2SCAN", "place": "the interior of NiSi₂", "sort": "in place of Si", "height_over_the_boundary_A": 8.5, "neighbours": "4 Ni at 2.40 to 2.42 Å and 6 Si at 2.69 to 2.72 Å", "replaces_atom": 135, "counts_as_the_interface": false, "energy_eV": {"r2SCAN": -0.08, "HSE06": -0.08}}], "change_in_an_electrons_potential_energy": {"about": "In r²SCAN, with the dopant on that lowest site: the median over the other atoms in slices of 4 Å, against the deep atoms of Si.", "height_over_the_boundary_A": [-29, -25, -21, -17, -14, -10, -6, -2, 2, 6, 9, 13, 16], "eV": [0.0, 0.0, 0.0, 0.0, 0.0, 0.0, 0.0, 0.02, 0.05, 0.0, -0.01, 0.0, 0.0]}, "structures": {"about": "Cartesian positions in Å, both relaxed in r²SCAN. The doped one has the lowest site at the interface, and began from PET-MAD's relaxed structure. Atoms count from 1.", "cell": [[3.8496, 5.4442, 0.0], [-7.6993, 5.4442, 0.0], [0.0, 0.0, 60.1069]], "boundary_z": 37.58, "held_atoms": [1, 2, 3, 4, 13, 14, 15, 16, 25, 26, 27, 28, 37, 38, 39, 40, 41, 42, 142, 143, 144, 145, 146, 147, 160, 161, 162, 163, 164, 165, 178, 179, 180, 181, 182, 183], "clean": ["Si -1.930 8.170 7.656", "Si -3.856 4.066 7.655", "Si -3.855 5.438 9.564", "Si -1.930 6.798 9.565", "Si -1.926 8.160 11.488", "Si -3.850 4.078 11.488", "Si -3.847 5.438 13.412", "Si -1.922 6.801 13.412", "Si -1.918 8.161 15.338", "Si -3.843 4.079 15.338", "Si -3.839 5.440 17.263", "Si -1.914 6.802 17.264", "Si 1.919 2.726 7.656", "Si -3.855 9.510 7.656", "Si 3.844 5.438 9.565", "Si -5.780 6.798 9.564", "Si 1.924 2.716 11.488", "Si -3.850 9.522 11.488", "Si 3.852 5.438 13.412", "Si -5.771 6.801 13.412", "Si 1.932 2.717 15.338", "Si -3.843 9.523 15.338", "Si 3.860 5.440 17.263", "Si -5.764 6.802 17.264", "Si -1.930 2.726 7.655", "Si -0.006 4.066 7.656", "Si -0.006 5.438 9.565", "Si 1.919 6.797 9.564", "Si -1.926 2.715 11.487", "Si -0.001 4.077 11.488", "Si 0.003 5.438 13.412", "Si 1.928 6.801 13.412", "Si -1.918 2.717 15.337", "Si 0.007 4.079 15.338", "Si 0.011 5.440 17.263", "Si 1.936 6.802 17.263", "H -1.930 7.302 6.440", "H -3.857 4.933 6.439", "H -5.780 7.303 6.439", "H -3.855 10.377 6.439", "H -1.929 1.858 6.439", "H -0.006 4.934 6.439", "Si -1.910 8.162 19.189", "Si -3.835 4.080 19.189", "Si -3.831 5.441 21.114", "Si -1.906 6.803 21.115", "Si -1.902 8.164 23.040", "Si -3.827 4.082 23.039", "Si -3.823 5.442 24.963", "Si -1.898 6.805 24.966", "Si -1.895 8.165 26.892", "Si -3.819 4.083 26.888", "Si -3.815 5.444 28.812", "Si -1.890 6.806 28.819", "Si -1.886 8.167 30.746", "Si -3.811 4.084 30.735", "Si 1.939 2.718 19.189", "Si -3.835 9.525 19.189", "Si 3.868 5.441 21.114", "Si -5.756 6.803 21.115", "Si 1.947 2.720 23.040", "Si -3.827 9.526 23.039", "Si 3.876 5.442 24.964", "Si -5.748 6.805 24.966", "Si 1.955 2.721 26.892", "Si -3.819 9.527 26.888", "Si 3.884 5.444 28.812", "Si -5.740 6.806 28.819", "Si 1.963 2.723 30.746", "Si -3.811 9.528 30.735", "Si -1.910 2.718 19.189", "Si 0.015 4.080 19.189", "Si 0.019 5.441 21.114", "Si 1.944 6.803 21.115", "Si -1.902 2.720 23.040", "Si 0.023 4.082 23.039", "Si 0.026 5.442 24.964", "Si 1.951 6.805 24.966", "Si -1.895 2.721 26.892", "Si 0.030 4.083 26.888", "Si 0.034 5.444 28.812", "Si 1.959 6.806 28.819", "Si -1.886 2.723 30.746", "Si 0.039 4.084 30.735", "Si -3.807 5.452 32.651", "Si -1.882 6.806 32.673", "Si -1.878 8.170 34.596", "Si -3.802 4.075 34.555", "Si -3.806 5.462 36.470", "Si -1.880 6.888 36.571", "Si -3.816 4.119 38.434", "Ni -1.894 8.180 38.553", "Si -3.820 6.965 38.587", "Ni -3.821 5.501 40.384", "Si -5.748 4.171 40.319", "Si -5.744 6.857 40.415", "Ni -1.900 8.260 42.276", "Si -3.824 6.905 42.245", "Si -3.822 9.593 42.256", "Si 3.893 5.452 32.651", "Si -5.732 6.806 32.673", "Si 1.972 2.726 34.596", "Si -3.802 9.519 34.555", "Si 0.044 0.018 36.470", "Si -5.730 6.888 36.571", "Si -3.816 9.563 38.434", "Ni 1.956 2.736 38.553", "Si 0.030 1.521 38.587", "Ni 0.028 0.057 40.383", "Si 1.951 4.171 40.319", "Si -1.894 1.413 40.415", "Ni 1.950 2.816 42.276", "Si 0.026 1.461 42.245", "Si 0.027 4.149 42.256", "Si 0.043 5.452 32.651", "Si 1.968 6.806 32.673", "Si -1.878 2.726 34.596", "Si 0.047 4.075 34.555", "Si 0.044 5.462 36.470", "Si -1.880 1.443 36.571", "Si 0.034 4.119 38.434", "Ni -1.894 2.736 38.553", "Si 0.030 6.965 38.587", "Ni 0.028 5.501 40.384", "Si -1.898 4.171 40.319", "Si -1.894 6.857 40.415", "Ni -1.900 2.816 42.276", "Si 0.026 6.905 42.245", "Si -3.822 4.149 42.256", "Ni 0.026 5.546 44.134", "Si -1.899 4.193 44.146", "Si -1.896 6.887 44.160", "Ni -1.894 2.823 46.050", "Si 0.030 6.910 46.032", "Si -3.815 4.171 46.030", "Ni 0.039 5.539 47.912", "Si -1.888 4.186 47.941", "Si -1.884 6.889 47.935", "Ni -1.880 2.807 49.835", "Si 0.043 6.892 49.826", "Si -3.804 4.172 49.820", "Ni 0.048 5.527 51.719", "Si -1.877 4.179 51.719", "Si -1.877 6.875 51.719", "Ni -1.876 2.805 53.607", "Si 0.049 6.901 53.607", "Si -3.801 4.153 53.607", "Ni 0.026 0.102 44.134", "Si 1.950 4.193 44.146", "Si -1.896 1.443 44.160", "Ni 1.956 2.823 46.050", "Si 0.030 1.466 46.032", "Si 0.034 4.171 46.030", "Ni 0.039 0.095 47.912", "Si 1.962 4.186 47.941", "Si -1.884 1.445 47.935", "Ni 1.969 2.807 49.835", "Si 0.043 1.447 49.826", "Si 0.045 4.173 49.820", "Ni 0.048 0.083 51.719", "Si 1.972 4.179 51.719", "Si -1.877 1.431 51.719", "Ni 1.974 2.805 53.607", "Si 0.049 1.457 53.607", "Si 0.049 4.153 53.607", "Ni -3.823 5.546 44.134", "Si -5.749 4.193 44.146", "Si -5.745 6.887 44.160", "Ni -1.894 8.267 46.050", "Si -3.820 6.910 46.032", "Si -3.815 9.616 46.030", "Ni -3.811 5.539 47.912", "Si -5.737 4.186 47.941", "Si -5.733 6.889 47.935", "Ni -1.880 8.252 49.835", "Si -3.806 6.892 49.826", "Si -3.804 9.617 49.820", "Ni -3.802 5.527 51.719", "Si -5.727 4.179 51.719", "Si -5.727 6.875 51.719", "Ni -1.876 8.249 53.607", "Si -3.801 6.901 53.607", "Si -3.801 9.598 53.607"], "doped": ["Si -1.930 8.170 7.643", "Si -3.856 4.066 7.643", "Si -3.855 5.438 9.551", "Si -1.930 6.798 9.552", "Si -1.926 8.161 11.474", "Si -3.851 4.077 11.474", "Si -3.848 5.439 13.398", "Si -1.923 6.801 13.399", "Si -1.920 8.162 15.323", "Si -3.845 4.080 15.323", "Si -3.842 5.441 17.248", "Si -1.917 6.803 17.249", "Si 1.919 2.726 7.643", "Si -3.855 9.510 7.643", "Si 3.844 5.438 9.552", "Si -5.780 6.798 9.552", "Si 1.923 2.716 11.474", "Si -3.851 9.521 11.475", "Si 3.851 5.439 13.398", "Si -5.773 6.801 13.399", "Si 1.929 2.718 15.323", "Si -3.845 9.524 15.323", "Si 3.857 5.441 17.248", "Si -5.767 6.803 17.249", "Si -1.930 2.726 7.643", "Si -0.006 4.066 7.643", "Si -0.006 5.438 9.552", "Si 1.919 6.797 9.551", "Si -1.926 2.716 11.474", "Si -0.002 4.077 11.475", "Si 0.001 5.439 13.398", "Si 1.926 6.801 13.398", "Si -1.921 2.718 15.323", "Si 0.005 4.080 15.323", "Si 0.007 5.441 17.248", "Si 1.932 6.803 17.249", "H -1.930 7.302 6.427", "H -3.857 4.933 6.426", "H -5.780 7.303 6.426", "H -3.855 10.377 6.427", "H -1.929 1.858 6.426", "H -0.006 4.934 6.427", "Si -1.914 8.165 19.173", "Si -3.839 4.082 19.173", "Si -3.836 5.443 21.098", "Si -1.911 6.805 21.099", "Si -1.907 8.167 23.024", "Si -3.832 4.084 23.023", "Si -3.828 5.446 24.947", "Si -1.903 6.808 24.950", "Si -1.900 8.170 26.875", "Si -3.824 4.087 26.872", "Si -3.820 5.450 28.794", "Si -1.895 6.811 28.802", "Si -1.890 8.173 30.728", "Si -3.815 4.089 30.716", "Si 1.935 2.720 19.174", "Si -3.839 9.526 19.174", "Si 3.864 5.444 21.098", "Si -5.760 6.805 21.099", "Si 1.942 2.722 23.024", "Si -3.832 9.528 23.023", "Si 3.871 5.446 24.948", "Si -5.753 6.807 24.951", "Si 1.949 2.725 26.876", "Si -3.825 9.531 26.873", "Si 3.878 5.448 28.797", "Si -5.746 6.810 28.803", "Si 1.957 2.728 30.730", "Si -3.816 9.533 30.721", "Si -1.914 2.720 19.173", "Si 0.011 4.082 19.173", "Si 0.014 5.443 21.098", "Si 1.939 6.805 21.099", "Si -1.907 2.723 23.024", "Si 0.018 4.084 23.023", "Si 0.021 5.446 24.948", "Si 1.946 6.807 24.951", "Si -1.900 2.725 26.876", "Si 0.025 4.087 26.873", "Si 0.029 5.449 28.796", "Si 1.954 6.810 28.804", "Si -1.892 2.728 30.730", "Si 0.033 4.089 30.720", "Si -3.812 5.462 32.630", "Si -1.886 6.815 32.657", "Si -1.889 8.178 34.583", "Si -3.807 4.075 34.527", "Si -3.800 5.445 36.432", "Si -1.873 6.905 36.565", "Si -3.790 4.141 38.433", "Ni -1.832 8.229 38.539", "Ga -3.811 6.969 38.560", "Ni -3.811 5.486 40.420", "Si -5.739 4.179 40.321", "Si -5.740 6.872 40.408", "Ni -1.896 8.269 42.284", "Si -3.818 6.913 42.247", "Si -3.815 9.599 42.249", "Si 3.885 5.458 32.637", "Si -5.739 6.814 32.660", "Si 1.968 2.728 34.588", "Si -3.812 9.529 34.545", "Si 0.042 0.017 36.466", "Si -5.738 6.894 36.571", "Si -3.812 9.580 38.431", "Ni 1.907 2.785 38.541", "Si 0.033 1.540 38.595", "Ni 0.036 0.071 40.379", "Si 1.959 4.184 40.316", "Si -1.889 1.423 40.412", "Ni 1.956 2.830 42.276", "Si 0.039 1.471 42.243", "Si 0.032 4.157 42.251", "Si 0.037 5.456 32.637", "Si 1.961 6.811 32.659", "Si -1.880 2.726 34.587", "Si 0.044 4.080 34.544", "Si 0.037 5.466 36.460", "Si -1.883 1.447 36.570", "Si 0.015 4.145 38.429", "Ni -1.888 2.744 38.548", "Si 0.043 6.983 38.588", "Ni 0.032 5.512 40.376", "Si -1.891 4.178 40.318", "Si -1.884 6.877 40.410", "Ni -1.891 2.820 42.275", "Si 0.026 6.915 42.242", "Si -3.818 4.149 42.271", "Ni 0.030 5.554 44.130", "Si -1.895 4.198 44.145", "Si -1.894 6.893 44.162", "Ni -1.891 2.828 46.047", "Si 0.033 6.914 46.032", "Si -3.813 4.176 46.032", "Ni 0.039 5.541 47.911", "Si -1.887 4.188 47.942", "Si -1.883 6.891 47.935", "Ni -1.881 2.807 49.835", "Si 0.043 6.892 49.827", "Si -3.804 4.173 49.821", "Ni 0.048 5.527 51.719", "Si -1.877 4.179 51.719", "Si -1.877 6.875 51.719", "Ni -1.876 2.805 53.607", "Si 0.049 6.901 53.607", "Si -3.801 4.153 53.607", "Ni 0.037 0.109 44.130", "Si 1.957 4.202 44.146", "Si -1.889 1.447 44.159", "Ni 1.960 2.829 46.047", "Si 0.033 1.472 46.032", "Si 0.038 4.177 46.026", "Ni 0.040 0.098 47.910", "Si 1.963 4.189 47.942", "Si -1.883 1.447 47.933", "Ni 1.969 2.808 49.835", "Si 0.043 1.448 49.826", "Si 0.046 4.173 49.820", "Ni 0.048 0.083 51.719", "Si 1.972 4.179 51.719", "Si -1.877 1.431 51.719", "Ni 1.974 2.805 53.607", "Si 0.049 1.457 53.607", "Si 0.049 4.153 53.607", "Ni -3.819 5.553 44.142", "Si -5.743 4.199 44.151", "Si -5.738 6.896 44.156", "Ni -1.891 8.271 46.052", "Si -3.817 6.915 46.037", "Si -3.811 9.621 46.026", "Ni -3.810 5.542 47.915", "Si -5.736 4.189 47.944", "Si -5.732 6.892 47.932", "Ni -1.881 8.252 49.836", "Si -3.807 6.893 49.828", "Si -3.804 9.618 49.819", "Ni -3.802 5.527 51.719", "Si -5.727 4.179 51.719", "Si -5.727 6.875 51.719", "Ni -1.876 8.249 53.607", "Si -3.801 6.901 53.607", "Si -3.801 9.598 53.607"]}, "notes_on_the_results": {"warnings": ["On some of the other sites r²SCAN's Fermi level reaches a band edge, which limits their shifts.", "In r²SCAN a site about halfway to the interior of Si differs from the like site there by −0.12 eV, so that reference depends on its depth or its neighbours."]}, "run_times": ["r²SCAN relaxation in our DFT code, 18 runs (183 atoms): 166 to 481 s each on 16 vCPUs (AMD EPYC, Intel Xeon).", "search of the dopant's sites with the learned potential PET-MAD (183 atoms): 595 s on 16 vCPUs (Intel Xeon).", "r²SCAN single point in our DFT code, 25 runs (183 atoms): 142 to 554 s each on 16 vCPUs (AMD EPYC, Intel Xeon).", "HSE06 single point in our DFT code, 12 runs (183 atoms): 333 to 500 s each on 32 vCPUs (AMD EPYC).", "r²SCAN relaxation in our DFT code, 5 runs (366 atoms): 145 to 274 s each on 32 vCPUs (AMD EPYC).", "r²SCAN single point in our DFT code, 4 runs (366 atoms): 187 to 472 s each on 32 vCPUs (AMD EPYC).", "r²SCAN band edges of a bulk crystal in our DFT code, 2 runs (2 atoms): 5 s each on 16 vCPUs (AMD EPYC).", "HSE06 band edges of a bulk crystal in our DFT code (2 atoms): 7 s on 16 vCPUs (AMD EPYC)."]}